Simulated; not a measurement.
{"formula": "TiRh2Au", "space_group": "P4/mmm", "property": "orbital make-up of the electronic states", "method": {"name": "r²SCAN, with Löwdin's projections of the states", "program": "our DFT code", "known_error": "In our tests on 61 crystals, our DFT code and VASP agreed within 0.05 eV on a centre and 1 point on a share nine times in ten, but another choice of orbitals often changes a share by 10 to 60% of itself, and typically moves a centre by 0.1 eV, or by 0.3 for an early metal's d and 0.7 for a metal's p."}, "notes": ["Our DFT code projects the states on free atoms' orbitals, made orthogonal by Löwdin's method, and our own script averages over energy, so counts and shares are approximate.", "A shell's centre is the mean energy of the middle 80% of its filled states, over all its element's atoms, and its marks are the means around their 10% and 90% points. Its count includes its share of the bonds, so a formally empty shell has one too.", "Energies are from the Fermi level, and states are counted down to −12 eV, or −17 for Ti 3d. A shell may have gaps between its marks, so its centre is a mean and needn't be a level. Weight in a distant band can pull a mark far out, and the centre too.", "Densities of states are of both spins, and are converged to about 5%, except beside narrow peaks and in dips. Those at the Fermi level are averaged over about 0.1 eV, so beside a steep edge they take in its tail.", "The rest of the states lies in shells that aren't named, such as most elements' outer s, or in no orbital, as between the atoms. Most metals' empty p shells aren't projected on, so their neighbours' counts and shares take in part of that weight.", "These states are calculated without spin–orbit coupling, which would split Au 5d."], "caution": "The crystal's structure or ground state is in some doubt; see the notes after the results.", "values": {"filled_shells": {"Ti 3d": {"electrons_per_atom": 2.7, "centre_eV": -2.51, "lower_mark_eV": -5.7, "upper_mark_eV": -0.6}, "Rh 4d": {"electrons_per_atom": 8.3, "centre_eV": -2.54, "lower_mark_eV": -5.3, "upper_mark_eV": -0.7}, "Au 5d": {"electrons_per_atom": 9.5, "centre_eV": -5.38, "lower_mark_eV": -6.3, "upper_mark_eV": -2.4}}, "states_at_the_fermi_level_per_eV_per_atom": 0.64, "mean_states_per_eV_per_atom_in_ranges_from_the_fermi_level": {"−1.5 to 0 eV": 0.98, "−0.3 to 0 eV": 0.75, "0 to 0.3 eV": 0.54, "0 to 1.5 eV": 0.88}, "shares_at_the_fermi_level_percent": {"Rh 4d": 71, "Au 5d": 12, "Ti 3d": 9, "the rest": 8}, "states_at_the_fermi_level_per_eV_per_atom_of_its_element": {"Ti 3d": 0.24, "Rh 4d": 0.9, "Au 5d": 0.3}}, "structure": {"cell": {"a": 3.969, "c": 3.75}, "sites": [["Ti", "1a", 0, 0, 0], ["Rh", "2e", 0, 0.5, 0.5], ["Au", "1c", 0.5, 0.5, 0]], "relaxed_in": "r²SCAN", "starting_structure": "a calculated one from the Alexandria database"}, "ground_state": {"method": "r²SCAN", "program": "our DFT code", "energy_above_hull_meV_per_atom": 18, "magnetic_order": "ferromagnetic", "kind_of_order_is_decided_in_this_method": false}, "notes_on_the_results": {"notes": ["Within 1.5 eV of the Fermi level the density of states, per eV and atom and averaged over about 0.1 eV, is highest (2.00) at +1.25 eV. Within 1.5 eV of the Fermi level it is lowest (0.13) at +0.60 eV.", "The remaining notes are on the crystal's structure and ground state.", "The magnetic order is undecided, since the lowest states are too close to rank with confidence. DFT often gives a metal weak moments that the real one lacks, so this one's may not be real."]}, "run_times": {"this_property": ["Our DFT code, r²SCAN single point with density of states (4 atoms, 810 k-points, 5,202-point k-mesh for the density of states, spin-polarised): 45 s on 4 vCPUs (AMD EPYC)."]}}